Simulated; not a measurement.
{"formula": "Cu2Mg(PO4)2", "space_group": "C2", "property": "effective masses", "method": {"name": "r²SCAN without spin–orbit coupling or phonons, as the bare bands' conductivity masses, averaged over each edge's carriers at 300 K", "program": "The DFT code and BoltzTraP2 26.3.1"}, "notes": ["A carrier's mass is the harmonic mean over directions.", "The distance to the next band is the least at one k-point, among the states within 0.1 eV of the edge.", "The masses are averaged over magnetic domains.", "The moments are held in their order, which a real crystal may have lost at 300 K. Another order, even of nearly the same energy, can halve or double a heavy mass.", "Values are capped at 50 mₑ. A heavier mass is only rough, and the interpolation's noise can make it far too light.", "The remaining notes are on the crystal's structure and ground state.", "r²SCAN can choose the wrong magnetic order, or give one to a crystal that really has none."], "caution": "Some of these results are doubtful; see the notes after them.", "values": {"electron_mass_mₑ": 44, "electron_masses_by_direction_mₑ": {"along b": 23, "at 3° from a": 47, "at 3° from the normal to the ab plane": "over 50"}, "electron_density_of_states_mass_mₑ": 21, "effective_density_of_conduction_states_at_300_K_per_cm3": 2.4e+21, "distance_to_the_next_conduction_band_of_its_spin_eV": 0.31, "hole_mass_mₑ": 5.1, "hole_masses_by_direction_mₑ": {"at 3° from [10−1]": 3.5, "along b": 4.3, "at 3° from [101]": 14}, "hole_density_of_states_mass_mₑ": 5.0, "effective_density_of_valence_states_at_300_K_per_cm3": 2.8e+20, "distance_to_the_next_valence_band_of_its_spin_eV": 0.06}, "structure": {"cell": {"a": 5.51, "b": 9.499, "c": 6.058, "beta": 116.24}, "sites": [["Cu", "2a", 0, 0, 0], ["Cu", "2b", 0, 0.2342, 0.5], ["Mg", "2a", 0, 0.3465, 0], ["P", "2a", 0, 0.6385, 0], ["P", "2b", 0, 0.8936, 0.5], ["O", "4c", 0.043, 0.9924, 0.3225], ["O", "4c", 0.1029, 0.5362, 0.8619], ["O", "4c", 0.2343, 0.7399, 0.1569], ["O", "4c", 0.2494, 0.7985, 0.6456]], "relaxed_in": "r²SCAN", "starting_structure": "a calculated one from the Materials Project"}, "ground_state": {"method": "r²SCAN", "program": "dft", "energy_above_hull_meV_per_atom": 75, "magnetic_order": "antiferromagnetic"}, "notes_on_the_results": {"notes": ["Electrons: 23.2 mₑ along b, 47.0 at 3° from a and 270 at 3° from the normal to the ab plane, with a harmonic mean of 44.0. Their density-of-states mass, with all bands and valleys, is 20.7 mₑ. At the edge's own wavevector, the next band of its spin lies 0.37 eV higher. Among the states within 0.1 eV of the edge, that vertical distance falls to about 0.31 eV.", "The gap of these bands, 1.44 eV, is well under HSE06's, 3.78, but HSE06 can overstate the gaps of such compounds, so either may be the nearer.", "The magnetic cell is twice as large as the crystal's primitive cell. That folds the bands, so the next band can be the same one, brought from another wavevector.", "The remaining notes are on the crystal's structure and ground state.", "Another structure of this formula, one from the Materials Project in space group P1, lies 71 meV per atom below the crystal.", "Without a U, the gap in r²SCAN of a compound with moments on an open d shell can be several times too narrow."], "on_the_method": {"known_error": "We have no test on magnets or on bands as narrow as its electrons' and holes', whose masses depend strongly on the functional, and whose real carriers often hop as small polarons."}}, "run_times": {"this_property": ["r²SCAN single point with band energies, 4 runs (26 atoms, 147 k-points, spin-polarised): from 56 s (bands at 98 k-points) to 2.6 min (bands at 320 k-points) on 16 vCPUs (AMD EPYC), summing to 8.2 min.", "BoltzTraP2, band interpolation and Boltzmann transport (26 atoms, 14 bands, 358 irreducible k-points): 9 s on 4 vCPUs (AMD EPYC).", "Together these used 2.2 vCPU-hours."]}}